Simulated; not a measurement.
{"formula": "CsNaV2Cl8", "space_group": "R-3", "property": "effective masses", "method": {"name": "r²SCAN+U+rVV10 without spin–orbit coupling or phonons, as the bare bands' conductivity masses, averaged over each edge's carriers at 300 K", "program": "The DFT code and BoltzTraP2 26.3.1"}, "notes": ["A carrier's mass is the harmonic mean over directions.", "The distance to the next band is the least at one k-point, among the states within 0.1 eV of the edge.", "A density-of-states mass is that of one band with both spins which would hold as many carriers.", "The moments are held in their order, which a real crystal may have lost at 300 K. Another order, even of nearly the same energy, can halve or double a heavy mass.", "These masses can depend strongly on the U, and with the same U two codes differed by a quarter in one of our tests. Real carriers in such a crystal may hop as small polarons, which are left out.", "Coordinates of k are in the reciprocal axes of the conventional cell.", "The remaining notes are on the crystal's structure and ground state.", "In our tests on five chlorides and bromides, the gap in r²SCAN with a U was up to 1.5 eV too narrow.", "r²SCAN+U+rVV10 can choose the wrong magnetic order, or give one to a crystal that really has none."], "caution": "Some of these results are doubtful; see the notes after them.", "structure": {"cell": {"a": 6.509, "c": 27.533}, "sites": [["Cs", "3a", 0, 0, 0], ["Na", "3b", 0, 0, 0.5], ["V", "6c", 0, 0, 0.2483], ["Cl", "6c", 0, 0, 0.3293], ["Cl", "18f", 0.0171, 0.338, 0.775]], "relaxed_in": "r²SCAN+U+rVV10 (U = 1 eV on V)", "starting_structure": "a calculated one from the Alexandria database"}, "values": {"electron_mass_mₑ": 12, "electron_masses_by_direction_mₑ": {"in the ab plane": 10, "along c": 15}, "electron_density_of_states_mass_mₑ": 10, "effective_density_of_conduction_states_at_300_K_per_cm3": 8.5e+20, "conduction_bottom_at": "zone-boundary point k = (0, 0.5, 1)", "distance_to_the_next_conduction_band_of_its_spin_eV": 0.0, "distance_to_the_conduction_bottom_of_the_other_spin_eV": 0.87, "hole_mass_mₑ": 14, "hole_masses_by_direction_mₑ": {"in the ab plane": 17, "along c": 11}, "hole_density_of_states_mass_mₑ": 11, "effective_density_of_valence_states_at_300_K_per_cm3": 9.5e+20, "valence_top_at": "zone-boundary point k = (0, 0.5, 1)", "distance_to_the_next_valence_band_of_its_spin_eV": 0.0, "distance_to_the_valence_top_of_the_other_spin_eV": 1.67}, "ground_state": {"method": "r²SCAN+U+rVV10", "program": "dft", "energy_above_hull_meV_per_atom": 82, "magnetic_order": "ferromagnetic", "kind_of_order_is_decided_in_this_method": false}, "notes_on_the_results": {"notes": ["The remaining notes are on the crystal's structure and ground state.", "The magnetic order is undecided, since the lowest states are too close to rank with confidence.", "The gap depends on the order: in r²SCAN+U+rVV10 and on the same k-points, another state, with opposed spins and no net moment, has a gap that is 0.05 eV wider."], "on_the_method": {"known_error": "We have no test on magnets or on bands as narrow as its electrons' and holes', whose masses depend strongly on the functional and the U, and whose real carriers often hop as small polarons."}}, "run_times": {"this_property": ["r²SCAN+U+rVV10 single point with band energies, 6 runs (12 atoms, 196 k-points, spin-polarised): from 11 s (bands at 1 k-point) to 2.0 min (bands at 320 k-points) on 16 vCPUs (Intel Xeon), summing to 4.5 min.", "BoltzTraP2, band interpolation and Boltzmann transport (12 atoms, 10 bands, 311 irreducible k-points): 7 s on 4 vCPUs (AMD EPYC).", "Together these used 72 vCPU-minutes."]}}